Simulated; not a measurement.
{"formula": "KLuW2O8", "space_group": "C2/c", "property": "relaxed structure and ground state", "method": {"name": "B3LYP", "program": "dft", "in_general": "The crystal is relaxed with density functional theory in a plane-wave PAW code, using B3LYP, a hybrid functional that was fitted to molecules, with a fifth of exact exchange, with spin. DFT starts from a learned potential's guess (PET-MAD or PET-OMat) where that lies near the starting structure, and from the starting structure too where the guess goes far. A few collinear magnetic orders are tried wherever a moment survives, and the relaxation keeps the starting symmetry unless such an order lowers it. All this is at 0 K, for perfectly ordered crystals, without zero-point energy, spin–orbit coupling, a Hubbard U or long-range dispersion forces. Here r²SCAN relaxes each crystal first and searches its magnetic orders. B3LYP then relaxes it again on a coarser k-mesh, and its energy is corrected to the usual mesh by the change that r²SCAN shows between the two. In HSE06, where we tested it, that leaves an error of about 2 meV per atom in an insulator, and up to 20 in a metal. Where both functionals give a crystal no moments and a gap of over 0.15 eV, and r²SCAN shows that the coarser mesh displaces its structure, that is corrected in the same way."}, "structure": {"cell": {"a": 10.909, "b": 10.373, "c": 7.589, "beta": 131.45}, "sites": [["K", "4e", 0, 0.2047, 0.25], ["Lu", "4e", 0, 0.7752, 0.25], ["W", "8f", 0.197, 0.4974, 0.2338], ["O", "8f", 0.0177, 0.3911, 0.9613], ["O", "8f", 0.1353, 0.0924, 0.6959], ["O", "8f", 0.1915, 0.426, 0.4426], ["O", "8f", 0.2108, 0.1504, 0.1175]], "relaxed_in": "B3LYP", "starting_structure": "a measured one from the Crystallography Open Database", "before_relaxation": {"space_group": "C2/c", "cell": {"a": 10.591, "b": 10.245, "c": 7.5, "beta": 130.73}, "sites": [["K", "4e", 0, 0.201, 0.25], ["Lu", "4e", 0, 0.7718, 0.25], ["W", "8f", 0.1971, 0.4999, 0.2356], ["O", "8f", 0.0233, 0.3894, 0.9686], ["O", "8f", 0.1266, 0.083, 0.6891], ["O", "8f", 0.1901, 0.4232, 0.4421], ["O", "8f", 0.2212, 0.1588, 0.1218]]}}, "values": {"volume_Å3_per_atom": 13.41, "density_g_per_cm3": 7.32, "formation_energy_eV_per_atom": -2.752, "band_gap_eV": 5.33, "least_direct_gap_eV": 5.38, "magnetic_order": "none"}, "measured": ["Measured at an unlisted temperature: a = 10.591 Å, b = 10.245 Å, c = 7.500 Å and β = 130.73° (Wang et al., Crystal Growth & Design, 2005; COD 4505086). The relaxed volume is 4.4% larger. In the measured cell, the relaxed fractional coordinates put every atom within 0.13 Å of its measured place."], "notes_on_the_results": {"notes": ["Relaxed KLuW₂O₈: space group C2/c, 24 atoms in the primitive cell, 13.41 Å³ per atom, 7.32 g/cm³", "Neighbours: K has 10 O at 2.78 to 3.11 Å [2 more O at 3.56 Å]. Lu has 8 O (2 at 2.24, 4 at 2.27 and 2 at 2.91 Å). W has 6 O at 1.79 to 2.31 Å [WO₆ octahedron, uneven bonds, angles 73 to 103°]. O1 has 2 W at 1.99 and 2.10 Å, 1 Lu at 2.27 Å and 1 K at 3.02 Å. O2 has 1 W at 1.79 Å, 1 Lu at 2.24 Å and 1 K at 2.89 Å. O3 has 2 W at 1.79 and 2.31 Å (135° apart) and 2 K at 2.78 and 2.87 Å. O4 has 1 W at 1.82 Å, 2 Lu at 2.27 and 2.91 Å and 1 K at 3.11 Å. The shortest W–W distance is 3.30 Å, Lu–W 3.64 Å, K–W 3.68 Å and K–Lu 3.80 Å.", "Formation energy: −2.752 eV per atom, from bcc K (space group Im-3m), hcp Lu (space group P6_3/mmc, ferromagnetic in the lowest state that our search found in B3LYP, unlike the real metal), bcc W (space group Im-3m) and O₂ molecules.", "Magnetism: no moments.", "r²SCAN had relaxed the crystal to 12.85 Å³ per atom.", "Band gap (B3LYP): 5.33 eV, indirect, from the zone-boundary point k = (0, 1, 0) to Γ. The least direct gap is 5.38 eV, at the zone-boundary point k = (0, 1, 0). On this structure r²SCAN's gap is 3.97 eV, from a point near k = (0.89, 0, −0.76) to Γ, and its least direct gap is 4.02 eV. Here k is in the reciprocal axes of the conventional cell."]}, "run_times": {"this_calculation": ["r²SCAN single point, 2 runs (24 atoms): 7 s (12 k-points) and 13 s (3×3×3 k-mesh, spin-polarised) on 4 vCPUs (AMD EPYC).", "r²SCAN single point, 2 runs (24 atoms, 5×5×5 k-mesh): 8 s each on 16 vCPUs (AMD EPYC).", "r²SCAN relaxation (24 atoms, 3×3×3 k-mesh, 7 steps): 9 s on 16 vCPUs (AMD EPYC).", "B3LYP relaxation (24 atoms, 12 k-points, 9 steps): 83 s on 16 vCPUs (Intel Xeon).", "r²SCAN single point with band energies, 2 runs (24 atoms, 3×3×3 k-mesh): 13 s (bands at 24 k-points) and 15 s (bands at 76 k-points) on 16 vCPUs.", "B3LYP single point with band energies (24 atoms, 16 k-points, bands at 2 k-points): 38 s on 16 vCPUs (Intel Xeon).", "Together these used 48 vCPU-minutes."]}}